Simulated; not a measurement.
{"formula": "MgSiN2", "space_group": "Pna2_1", "property": "point defect", "of": {"defect": "Si on Mg's site"}, "method": {"name": "DD-RSH-CAM supercell at one k-point, with the atoms held where r²SCAN left them after a search in PBEsol, and corrected for its size", "program": "VASP 6.6.1, with our DFT code for the band gap and the permittivities, and pydefect 0.10.1 for the correction", "known_error": "This sort of defect wasn't checked systematically, but donors' levels deeper than 0.1 eV were 0.4 eV from measured ones on average, and anion vacancies' 0.2 eV."}, "notes": ["Charges from +2 to −4 were calculated, in a supercell of 64 atoms whose images lie 9.7 Å apart. There, at one mean-value k-point, away from Γ, VASP relaxed 25 defect structures with PBEsol, and then, with r²SCAN, the best at each charge that the defect held. A relaxation stops, often at its first step in the second functional, once it is predicted to gain under 4 meV more in the first or 8 meV in the second, and that gain is counted. One that runs out of steps may have up to 50 meV left. The size correction (after Kumagai and Oba) uses a static permittivity of 7.5 to 9.3 by axis.", "Only the nearest neighbours are listed, so longer bonds may be left out.", "The remaining notes are on the crystal's structure and ground state.", "The gap in r²SCAN is typically 20 to 30% too narrow, by our tests."], "caution": "Some of these results are doubtful; see the notes after them.", "structure": {"cell": {"a": 5.271, "b": 6.454, "c": 4.985}, "sites": [["Mg", "4a", 0.0846, 0.1228, 0], ["Si", "4a", 0.0701, 0.6255, 0.0124], ["N", "4a", 0.0484, 0.5953, 0.3594], ["N", "4a", 0.1094, 0.1557, 0.423]], "relaxed_in": "r²SCAN", "starting_structure": "a calculated one from the Materials Project"}, "values": {"host_band_gap_eV": 6.45, "stable_charges": [2, 0, -1, -2, -4], "transition_levels": [{"charges": "+2/0", "above_valence_band_eV": 4.45, "below_conduction_band_eV": 2.0}, {"charges": "0/-1", "above_valence_band_eV": 5.39, "below_conduction_band_eV": 1.06}, {"charges": "-1/-2", "above_valence_band_eV": 5.64, "below_conduction_band_eV": 0.81}, {"charges": "-2/-4", "above_valence_band_eV": 6.43, "below_conduction_band_eV": 0.01}]}, "ground_state": {"method": "r²SCAN", "program": "our DFT code", "energy_above_hull_meV_per_atom": 0, "magnetic_order": "none"}, "notes_on_the_results": {"notes": ["VASP then ran DD-RSH-CAM on seven of the defect's structures and on the perfect cell, with the atoms held. Those are the states that were stable in r²SCAN or might become so, and the hybrid hasn't tested any other charge. The valence-band top is the perfect cell's highest level, moved by r²SCAN's step from its k-point to the true top, and the gap of 6.4 eV is DD-RSH-CAM's by our DFT code. DD-RSH-CAM's share of exact exchange falls from 100% at short range to 24% at long range, which is the inverse of the crystal's electronic permittivity, and is half way between at 0.3 Å.", "As the Fermi level rises through the gap, the defect's charge goes from +2 to 0, then −1, then −2, then −4. (+2/0) lies 4.45 eV above the valence-band top and 2.00 eV below the conduction-band bottom. It takes more than one electron at once (negative U), and there the charge +1 lies 0.32 eV higher. (0/−1) lies 5.39 eV above the valence-band top and 1.06 eV below the conduction-band bottom. (−1/−2) lies 5.64 eV above the valence-band top and 0.81 eV below the conduction-band bottom. (−2/−4) lies 6.43 eV above the valence-band top and 0.01 eV below the conduction-band bottom. It takes more than one electron at once (negative U), and there the charge −3 lies 0.22 eV higher.", "Counting from the valence-band top, the study from r²SCAN's energies, in HSE06's gap of 5.5 eV, has (+2/0) at 3.86 eV; (0/−1) at 4.79 eV; (−1/−2) at 5.00 eV. That puts (+2/0) 1.67 eV, (0/−1) 0.74 eV and (−1/−2) 0.53 eV below HSE06's conduction-band bottom.", "At a charge of +2, it has 4 N at 1.79 to 1.85 Å, where Mg had 4 N at 2.07 to 2.12 Å. At a charge of 0, it has 3 N at 1.89 to 1.96 Å, where Mg had 4 N at 2.07 to 2.12 Å, and one N atom has moved 0.8 Å away from the defect's site. At a charge of −1, with one unpaired electron and 51% of the atoms' spin on one Si, it has 2 N at 1.90 Å, where Mg had 4 N at 2.07 to 2.12 Å, and lies 0.4 Å off the site. At a charge of −2, it has 2 N at 1.96 to 1.98 Å, where Mg had 4 N at 2.07 to 2.12 Å, and lies 0.5 Å off the site. At a charge of −4, it has 1 N at 2.14 Å, 2 Si at 2.33 to 2.51 Å and 2 Mg at 2.44 to 2.61 Å, where Mg had 4 N at 2.07 to 2.12 Å, and lies 1.0 Å off the site, and one N atom has moved 1.1 Å away from the defect's site.", "That near the conduction-band bottom, and at so high a charge, (−2/−4) may not lie in the gap at all, given the error of the correction for the cell's size.", "The remaining notes are on the crystal's structure and ground state.", "Learned potentials relaxed some other structures of this formula and put them higher, and DFT didn't calculate them, so one may still be lower."]}, "run_times": {"this_property": ["Our DFT code, r²SCAN DFPT permittivity and Born charges with their ground state (16 atoms, 72 k-points, 288-point k-mesh for the field's response in a reduced basis): 45 s on 16 vCPUs (AMD EPYC).", "Our DFT code, RPA@r²SCAN dielectric matrix at one q-point with its ground state (16 atoms, 4 k-points, 707 empty bands, 150 eV screening cutoff): 16 s on 16 vCPUs (AMD EPYC).", "Our DFT code, DD-RSH-CAM single point (16 atoms, 36 k-points): 29 s on 16 vCPUs (Intel Xeon).", "Our DFT code, DD-RSH-CAM's screened stand-in single point with band energies (16 atoms, 36 k-points, bands at 1 k-point): 26 s on 16 vCPUs (Intel Xeon).", "Our DFT code, r²SCAN single point (16 atoms, 72 k-points): 8 s on 4 vCPUs (Intel Xeon).", "Our DFT code, HSE06 single point with band energies (16 atoms, 36 k-points, bands at 1 k-point): 19 s on 16 vCPUs (AMD EPYC).", "Our DFT code, r²SCAN single point with band energies (16 atoms, 108 k-points, bands at 4 k-points): 9 s on 4 vCPUs (AMD EPYC).", "Our DFT code, r²SCAN DFPT Γ-point phonons, permittivity and Born charges with their ground state (16 atoms, 72 k-points, 288-point k-mesh for the field's response in a reduced basis): 4.5 min on 16 vCPUs (AMD EPYC).", "pydefect, finite-size charge corrections, 32 runs: 2 to 3 s each on 4 vCPUs, summing to 65 s.", "Its runs, timed or not, include those on the perfect crystal, and the semilocal search for the defect's structures."]}}